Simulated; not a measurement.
{"formula": "Ba2Ag6In", "space_group": "P-3m1", "property": "plasma frequency and Fermi velocity", "method": {"name": "r²SCAN", "program": "The DFT code and BoltzTraP2 26.3.1", "known_error": "In our tests on 28 metals, its plasma frequencies missed the measured ones by 13% in the median and were mostly too high, most of all in the magnets Fe and FeSn, at 1.7 and 2.6 times the measured."}, "notes": ["BoltzTraP2 interpolated the bands from 126 irreducible k-points. The sums over the Fermi surface are at 300 K, without spin–orbit coupling. The plasma frequency is Drude's, unscreened. All electrons are taken to have one mean free path λ, which isn't calculated. Correlations that make electrons heavier are left out."], "structure": {"cell": {"a": 6.382, "c": 6.369}, "sites": [["Ba", "2d", "1/3", "2/3", 0.1514], ["Ag", "6i", 0.1807, 0.8193, 0.659], ["In", "1a", 0, 0, 0]], "relaxed_in": "r²SCAN", "starting_structure": "a calculated one from the Alexandria database"}, "values": {"plasma_frequency_eV": 3.97, "rms_fermi_velocity_1e5_m_per_s": 5.97, "resistivity_times_mean_free_path_1e-16_ohm_m2": 20.6, "lowest_plasma_frequency_eV": 3.91, "highest_plasma_frequency_eV": 4.0, "resistivity_times_mean_free_path_along_best_axis_1e-16_ohm_m2": 19.2, "resistivity_times_mean_free_path_along_worst_axis_1e-16_ohm_m2": 21.4}, "ground_state": {"method": "r²SCAN", "program": "dft", "energy_above_hull_meV_per_atom": 57, "magnetic_order": "none"}, "notes_on_the_results": {"notes": ["The plasma frequency is 4.00 eV in the ab plane and 3.91 along c, with a root mean square of 3.97. On their own k-mesh, these sums have 0.42 states per eV and atom at the Fermi level.", "The resistivity times λ is 21.4 × 10⁻¹⁶ Ω m² in the ab plane and 19.2 along c, with a harmonic mean of 20.6."]}, "run_times": {"this_property": ["r²SCAN single point with band energies (9 atoms, 180 k-points, bands at 62 k-points): 26 s on 4 vCPUs (AMD EPYC).", "r²SCAN single point with band energies, 2 runs (9 atoms, 180 k-points): 16 s (bands at 126 k-points) and 16 s (bands at 320 k-points) on 16 vCPUs (AMD EPYC).", "BoltzTraP2, band interpolation and Boltzmann transport, 2 runs (9 atoms, 6 bands): 5 s (62 irreducible k-points) and 6 s (126 irreducible k-points) on 4 vCPUs (AMD EPYC).", "Together these used 11 vCPU-minutes."]}}